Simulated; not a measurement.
{"formula": "Sc2MgPd4In", "space_group": "P4/mmm", "property": "electric field gradients and quadrupole couplings", "method": {"name": "r²SCAN", "program": "our DFT code", "known_error": "In our tests on 74 crystals, 83 quadrupole couplings of various elements lay typically 10% from the measured ones, and within 25% four times in five, though small ones can be far off."}, "notes": ["The gradients are for atoms at rest. Vzz is the tensor's principal value of largest size. A coupling is the size of eQVzz/h, for the isotope's tabulated quadrupole moment Q (Stone, IAEA, INDC(NDS)-0833, 2021). A site's number counts its element's sites in the structure's order.", "Spin–orbit coupling is left out, which can move the gradients at and beside In. In our tests it moved some heavy elements' by next to nothing, and Bi's in Bi₂Se₃ by over half.", "The gradient at Pd is what is left of large parts that cancel. In our repeats of gradients over 0.3 × 10²¹ V/m² that passed our other checks, our DFT code's and VASP's sizes differed by over a quarter at 3 of 36 sites of Pd and 12 of 55 of Pt."], "caution": "Some of these results are doubtful; see the notes after them.", "values": {"sites": {"Sc1": {"Vzz_1e21_V_per_m2": -0.31, "asymmetry": 0.0, "isotope": "45Sc", "quadrupole_coupling_size_MHz": 1.64, "highest_NQR_line_MHz": 0.352}, "Sc2": {"Vzz_1e21_V_per_m2": 0.71, "asymmetry": 0.0, "isotope": "45Sc", "quadrupole_coupling_size_MHz": 3.79, "highest_NQR_line_MHz": 0.812}, "Mg": {"Vzz_1e21_V_per_m2": 0.15, "asymmetry": 0.0, "isotope": "25Mg", "quadrupole_coupling_size_MHz": 0.74, "highest_NQR_line_MHz": 0.222}, "Pd": {"Vzz_1e21_V_per_m2": 1.65, "asymmetry": 0.61, "isotope": "105Pd", "quadrupole_coupling_size_MHz": 26.4, "highest_NQR_line_MHz": 7.45}, "In": {"Vzz_1e21_V_per_m2": 0.3, "asymmetry": 0.0, "Vzz_axis": "along c", "isotope": "115In", "quadrupole_coupling_size_MHz": 5.62, "highest_NQR_line_MHz": 0.937}}}, "structure": {"cell": {"a": 4.601, "c": 6.478}, "sites": [["Sc", "1a", 0, 0, 0], ["Sc", "1d", 0.5, 0.5, 0.5], ["Mg", "1b", 0, 0, 0.5], ["Pd", "4i", 0, 0.5, 0.2549], ["In", "1c", 0.5, 0.5, 0]], "relaxed_in": "r²SCAN", "starting_structure": "a calculated one from the Open Quantum Materials Database"}, "ground_state": {"method": "r²SCAN", "program": "our DFT code", "energy_above_hull_meV_per_atom": 4, "magnetic_order": "none"}, "notes_on_the_results": {"notes": ["At In, a coarser mesh of k-points changes the gradient by 19%.", "By Löwdin's projections, In's p orbital along the axis of Vzz holds 0.88 electrons, and the two across it 0.90 each on average. These counts move charge from anions to cations, so they compare only between sites with like neighbours, and to about 0.03 electron. In our tests an imbalance of under 0.2 electron followed the gradient poorly.", "At Sc1, Sc2, Mg and Pd, a coarser mesh of k-points may change the gradient by up to a quarter, or by 0.04 × 10²¹ V/m² where it is small."]}, "run_times": {"this_property": ["Our DFT code, r²SCAN single point with electric field gradients (8 atoms, 2,916 k-points): 15 s on 16 vCPUs (AMD EPYC).", "Our DFT code, r²SCAN single point with electric field gradients (8 atoms, 1,372 k-points): 28 s on 4 vCPUs (AMD EPYC).", "Our DFT code, r²SCAN single point (8 atoms, 640 k-points): 23 s on 4 vCPUs (AMD EPYC).", "Together these used 7.4 vCPU-minutes."]}}